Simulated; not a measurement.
{"formula": "Rb2ZnI4", "space_group": "P2_1/m", "property": "electric field gradients and quadrupole couplings", "method": {"name": "r²SCAN+rVV10", "program": "dft", "known_error": "In our tests on 74 crystals, 83 quadrupole couplings of various elements lay typically 10% from the measured ones, and within 25% four times in five, though small ones can be far off."}, "notes": ["The gradients are for atoms at rest. Vzz is the tensor's principal value of largest size. A coupling is the size of eQVzz/h, for the isotope's tabulated quadrupole moment Q (Stone, IAEA, INDC(NDS)-0833, 2021). A site's number counts its element's sites in the structure's order.", "Spin–orbit coupling is left out, which can move the gradients at and beside I. In our tests it moved some heavy elements' by next to nothing, and Bi's in Bi₂Se₃ by over half.", "The remaining notes are on the crystal's structure and ground state.", "The gap of a halide in r²SCAN+rVV10 is typically 25 to 35% too narrow, by our tests.", "With spin–orbit coupling a gap in r²SCAN+rVV10 is usually too narrow, so it needn't be nearer the real one than the gap without."], "structure": {"cell": {"a": 7.567, "b": 8.058, "c": 10.287, "beta": 109.81}, "sites": [["Rb", "2e", 0.1942, 0.25, 0.0376], ["Rb", "2e", 0.2967, 0.25, 0.5869], ["Zn", "2e", 0.8037, 0.25, 0.2163], ["I", "2e", 0.5798, 0.25, 0.3596], ["I", "2e", 0.6308, 0.25, 0.9472], ["I", "4f", 0.0256, 0.5066, 0.2799]], "relaxed_in": "r²SCAN+rVV10", "starting_structure": "a calculated one from the Materials Project"}, "values": {"sites": {"Rb1": {"Vzz_1e21_V_per_m2": -2.38, "asymmetry": 0.44, "isotope": "87Rb", "quadrupole_coupling_size_MHz": 7.69, "highest_NQR_line_MHz": 3.97}, "Rb2": {"Vzz_1e21_V_per_m2": -0.91, "asymmetry": 0.61, "isotope": "87Rb", "quadrupole_coupling_size_MHz": 2.92, "highest_NQR_line_MHz": 1.55}, "Zn": {"Vzz_1e21_V_per_m2": 0.58, "asymmetry": 0.42, "isotope": "67Zn", "quadrupole_coupling_size_MHz": 1.72, "highest_NQR_line_MHz": 0.501}, "I1": {"Vzz_1e21_V_per_m2": 34.7, "asymmetry": 0.19, "Vzz_axis": "towards a neighbouring Zn", "isotope": "127I", "quadrupole_coupling_size_MHz": 576, "highest_NQR_line_MHz": 172}, "I2": {"Vzz_1e21_V_per_m2": 32.5, "asymmetry": 0.1, "Vzz_axis": "towards a neighbouring Zn", "isotope": "127I", "quadrupole_coupling_size_MHz": 540, "highest_NQR_line_MHz": 162}, "I3": {"Vzz_1e21_V_per_m2": 29.3, "asymmetry": 0.04, "Vzz_axis": "towards a neighbouring Zn", "isotope": "127I", "quadrupole_coupling_size_MHz": 488, "highest_NQR_line_MHz": 146}}}, "ground_state": {"method": "r²SCAN+rVV10", "program": "dft", "energy_above_hull_meV_per_atom": 0, "magnetic_order": "none"}, "notes_on_the_results": {"notes": ["By Löwdin's projections, I1's p orbital along the axis of Vzz holds 1.76 electrons, and the two across it 1.95 each on average; I2's p orbital along the axis of Vzz holds 1.77 electrons, and the two across it 1.94 each on average; I3's p orbital along the axis of Vzz holds 1.76 electrons, and the two across it 1.93 each on average. These counts move charge from anions to cations, so they compare only between sites with like neighbours, and to about 0.03 electron. In our tests an imbalance of under 0.2 electron followed the gradient poorly."]}, "run_times": {"this_property": ["r²SCAN+rVV10 single point with electric field gradients (14 atoms, 72 k-points): 14 s on 16 vCPUs (AMD EPYC).", "r²SCAN+rVV10 single point (14 atoms, 72 k-points): 26 s on 16 vCPUs (AMD EPYC).", "Together these used 11 vCPU-minutes."]}}